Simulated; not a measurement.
{"formula": "Al5C3N", "space_group": "P6_3mc", "property": "point defect", "of": {"defect": "C on N's site"}, "method": {"name": "r²SCAN supercell at one k-point, searched from several starting structures in PBEsol, relaxed in VASP, given its energies by single points in our DFT code, corrected for its size, and set against HSE06's band edges", "program": "VASP 6.6.1 for the supercells' structures, with our DFT code for their energies, our DFT code for the band edges and the permittivity, and pydefect 0.10.1 for the correction", "known_error": "This sort of defect wasn't checked systematically, but donors' levels deeper than 0.1 eV were 0.4 eV from measured ones on average, and anion vacancies' 0.6 eV; formation energies were 0.5 eV off for Schottky and Frenkel pairs, nearly all in halides, and a like calculation of neutral oxygen vacancies was 0.8 eV off. All those tests but the oxygen vacancies' had VASP's energies for the supercells, and not our DFT code's. The cells weren't relaxed again in our DFT code, which would usually change the energies only slightly."}, "notes": ["Charges from +1 to −1 were calculated, in a supercell of 126 atoms whose images lie 8.7 Å apart. There, at one mean-value k-point, away from Γ, VASP relaxed seven defect structures with PBEsol, and then, with r²SCAN, the best at each charge that the defect held. A relaxation stops, often at its first step in the second functional, once it is predicted to gain under 4 meV more in the first or 8 meV in the second, and that gain is counted. One that runs out of steps may have up to 50 meV left. The size correction (after Kumagai and Oba) uses a static permittivity of 13.8 to 14.4 by axis.", "Aligned by the mean electrostatic potential, HSE06's valence-band top lies 0.52 eV below r²SCAN's, and its conduction-band bottom 0.04 eV below r²SCAN's, whose gap is 1.14 eV with the supercell's settings. Unless it is said below, a deep level stays put while those edges move, so its depth changes by that edge's shift.", "Only the nearest neighbours are listed, so longer bonds may be left out.", "The remaining notes are on the crystal's structure and ground state.", "A real form can lie above another if it is made at high pressure or temperature. DFT can also misrank two forms, as r²SCAN puts rutile above anatase, and hcp Co above bcc.", "The gap in r²SCAN is typically 20 to 30% too narrow, by our tests."], "caution": "Some of these results are doubtful; see the notes after them.", "structure": {"cell": {"a": 3.289, "c": 21.682}, "sites": [["Al", "2a", 0, 0, 0], ["Al", "2a", 0, 0, 0.1883], ["Al", "2b", "1/3", "2/3", 0.0846], ["Al", "2b", "1/3", "2/3", 0.3028], ["Al", "2b", "1/3", "2/3", 0.8946], ["C", "2a", 0, 0, 0.0985], ["C", "2a", 0, 0, 0.3455], ["C", "2b", "1/3", "2/3", 0.9817], ["N", "2b", "1/3", "2/3", 0.218]], "relaxed_in": "r²SCAN", "starting_structure": "a measured one from the Crystallography Open Database"}, "values": {"host_band_gap_eV": 1.63, "stable_charges": [0, -1], "transition_levels": [{"charges": "0/-1", "above_valence_band_eV": 0.16, "below_conduction_band_eV": 1.47, "kind": "shallow acceptor"}], "formation_energy_with_fermi_level_at_valence_band_top_eV": {"0": 0.66, "-1": 0.81}, "formation_energy_with_fermi_level_in_mid_gap_eV": 0.0, "growth_for_these_energies": {"favours_the_defect": "most", "chemical_potentials_from_elements_at_0_K_eV": {"C": 0.0, "N": -2.88}, "in_equilibrium_with": ["the phases into which the crystal would decompose, in its place", "elemental C", "solid Al₄C₃ from the Materials Project"]}, "opposite_growth": {"chemical_potentials_from_elements_at_0_K_eV": {"C": -0.51, "N": -3.26}, "in_equilibrium_with": ["the phases into which the crystal would decompose, in its place", "elemental Al", "solid AlN from the Materials Project"], "adds_to_formation_energy_eV": 0.13}}, "ground_state": {"method": "r²SCAN", "program": "our DFT code", "energy_above_hull_meV_per_atom": 55, "magnetic_order": "none"}, "notes_on_the_results": {"notes": ["The formation energies and levels are from single points in our DFT code with r²SCAN, at the same k-point, on the structures that VASP relaxed: the perfect cell's and the defect's at charges of +1 and −1. The elements' energies are our DFT code's too, as the chemical potentials are. The structures, the spins, the orbitals that decide which states count and the band masses are VASP's. So are r²SCAN's own gap and band edges above.", "The level (0/−1) is shallow: no deeper state of its hole was found by a search that began in PBEsol, and a hydrogen-like model with a calculated band mass of 2.3 free-electron masses binds it by roughly 0.16 eV.", "At a charge of −1, it has 4 Al at 1.89 to 2.02 Å, where N had 4 Al at 1.84 to 2.01 Å.", "These energies put the crystal 55 meV per atom above its competing phases of other formulas, so it is taken as level with them, which narrows the chemical potentials' range or fixes them.", "With the Fermi level at the valence-band top, the formation energy is 3.46 eV at a charge of +1. By these runs that charge is never stable, and in a larger cell the defect may not keep it.", "N₂ is taken as no richer than at 1000 K and 1 bar, and all else is at 0 K. With the Fermi level less than 0.81 eV below the conduction-band bottom its energy is below zero, so it would form until it had pushed the Fermi level back. No growth is in equilibrium with so unstable a crystal. Its own atoms' chemical potentials are on average 0.05 eV higher than those that are used, and one element's may be several times that, which would shift the formation energies, but not the levels.", "The remaining notes are on the crystal's structure and ground state.", "Another structure of this formula, one from the Materials Project in space group P6_3/mmc, lies 9 meV per atom below the crystal."]}, "run_times": {"this_property": ["Our DFT code, r²SCAN single point, 4 runs: from 10 s (18 atoms, 98 k-points) to 62 s (126 atoms, 1 k-point, charged cell) on 4 vCPUs, summing to 2.8 min.", "Our DFT code, HSE06 single point (18 atoms, 128 k-points): 36 s on 16 vCPUs (AMD EPYC).", "Our DFT code, r²SCAN single point with band energies (18 atoms, 162 k-points, bands at 4 k-points): 32 s on 4 vCPUs (Intel Xeon).", "Our DFT code, r²SCAN DFPT Γ-point phonons, permittivity and Born charges with their ground state (18 atoms, 128 k-points, further k-points of its own for the field's response): 39 s on 16 vCPUs (AMD EPYC).", "pydefect, finite-size charge corrections, 8 runs: 2 to 4 s each on 4 vCPUs (AMD EPYC), summing to 22 s.", "Its runs, timed or not, include those on the perfect crystal, and any on an element, but not those behind its hull of competing phases."]}}